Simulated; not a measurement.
{"title": "Oxidant's insertion, on hydroxylated bixbyite In₂O₃(111), with 3.4 bridging OH per nm²: first InMe₃ binds at O–H and loses Me as CH₄; and in this step O₃ enters a C–H bond of the grafted group's Me", "sort": "oxidant's insertion", "process": "Steps of this sort occur in a co-reactant's half-cycle of atomic layer deposition. These molecules and this surface are one of many combinations that were calculated for comparison, and need not be a working process.", "equation": "O–InMe₂* + O₃ → O–InMe(CH₂–OOOH)*", "notation": "A star marks what is bound to the surface. The atoms before a grafted atom count the surface's hydrogens that its ligands have taken, and it may be bonded to more. Me is methyl.", "surface": "hydroxylated bixbyite In₂O₃(111), with 3.4 bridging OH per nm², carrying the product of O–H* + InMe₃ → O–InMe₂* + CH₄. Its In atom is bonded to one O and one OH of the face's own", "molecules": ["InMe₃, trimethylindium (TMIn)", "O₃, ozone"], "series": [{"series": "on several surfaces: first InMe₃ binds at X–H and loses Me as CH₄; and in this step O₃ enters a C–H bond of the grafted group's Me", "what_changes": "the surface", "here": "hydroxylated bixbyite In₂O₃(111), with 3.4 bridging OH per nm²"}], "method": {"slab": "The slab was cut from the bulk crystal, with 3 trilayers, of which the lowest is held. Water was split on it, at places that were sought with the learned potential PET-MAD and ranked in r²SCAN+rVV10. Its back has the same ending, which is held too. The cell has r²SCAN+rVV10's own lattice constants. For this record DFT relaxed all but the 49 held atoms of the slab's 146 (In₄₉C₂H₁₇O₇₈), in a periodic cell of 14.32 by 14.32 Å at 120° (1.78 nm²) that is 27.5 Å high.", "dft": "Plane-wave PAW DFT in our DFT code, with a cutoff of 540 eV (around which the plane waves fade out), the Γ point alone, Gaussian smearing of 0.01 eV and a dipole correction. Each gas is one molecule in a box, at the same cutoff. Structures were converged on r²SCAN+rVV10's own forces, to 0.03 eV/Å unless a doubt says otherwise, by our optimiser, in which a learned potential only chooses the next point. Each energy is then a single point with a search for lower electronic states, magnetic ones included. The values in HSE06-D3(BJ), rev-vdW-DF2, RPBE and ωB97M-V are such single points on r²SCAN+rVV10's structures, and not those methods' own minima or saddles. RPBE has no dispersion term, so can put a state that dispersion binds, as it does a large adsorbed molecule, far too high.", "search": "Paths were searched with the potential PET-MAD (PET-MAD-S 1.6, learned from r²SCAN without spin), with D3(BJ) added. From 6 choices of reacting atoms it relaxed 224 poses with the bonds half made, tried to climb from 33 of them to saddles, and drove the bonds from 20 other starts, and found 5 paths, repeats included. A second learned potential made 157 further searches for saddles and relaxed 200 poses of the adsorbed gas. The path that is given began as the second potential's proposal. 5 of the lowest paths were then tried in DFT. The record gives one that runs downhill from the gas if there is one, and otherwise the lowest, preferring those without side reactions. Each saddle has a negative curvature in DFT, and was followed down on both sides. A lower path, or another reaction altogether, may exist. Any barrier between the gas and the path's start wasn't searched for in DFT.", "zero_point_terms": "They are harmonic, from the vibrations of 8 atoms at and around the reacting bonds, with all the others held. Each is for r²SCAN+rVV10's own states, and needn't suit a method whose value is between others."}, "known_errors": ["This sort of step hasn't been checked against measurements. Where 17 of our saddles' energies from the gas were set against experiments, mostly for small molecules on silicon and metals, r²SCAN+rVV10 was off by 0.38 eV on average (70% of their mean size), and too low in 16. On the same structures the error was 0.30 eV (55%) in rev-vdW-DF2, 0.28 eV (51%) in RPBE.", "In 97 random steps of this kind, searched with one potential, a second search with twice the tries found a path more than 0.1 eV lower, or one with no barrier, in 16, where barriers averaged 0.9 eV. Three slower ones hadn't ended, and neither search can find a mechanism that wasn't among its routes.", "On our structures, mostly of non-metals, VASP's single points repeated 133 of r²SCAN+rVV10's barriers to 0.008 eV on average (1% of their mean size), and 159 reaction energies to 0.012 eV (1%). A finer k-mesh moved such values by under 0.01 eV on average (under 1%), and by 0.17 eV at most.", "Energies are electronic ones, extrapolated to no smearing, with no zero-point, thermal or entropy terms and no spin–orbit coupling. They hold for this slab and coverage, and the slab's size wasn't varied for this case."], "doubts": ["Ozone is partly a diradical, which one determinant describes poorly, so its barriers are less sure than the others'.", "Some of these results are doubtful; see the notes after them."], "reacting_bonds": {"site_and_mechanism": "at a CH₃ bonded to one In", "bonds_to_form": ["C143–O147", "H146–O149"], "bonds_to_break": ["C143–H146"]}, "outcome": "One saddle was found on the path.", "values": [{"quantity": "barrier", "definition": "The energy of the saddle less that of the adsorbed complex. The path itself starts 0.41 eV above the latter, and no barrier between those two was calculated.", "eV": {"r²SCAN+rVV10": 0.91, "HSE06-D3(BJ)": 0.99, "rev-vdW-DF2": 0.81, "RPBE": 0.51, "ωB97M-V": 1.3}, "agreement": "The slab's 4 methods with dispersion span 0.49 eV, or 54% of r²SCAN+rVV10's value.", "zero_point_term_to_add_eV": {"r²SCAN+rVV10": -0.2}}, {"quantity": "saddle's energy from the gas", "definition": "The energy of the saddle less that of the reactants apart. It's negative where the saddle lies below the gas's level.", "eV": {"r²SCAN+rVV10": 0.05, "HSE06-D3(BJ)": 0.35, "rev-vdW-DF2": 0.3, "RPBE": 0.82, "ωB97M-V": 0.46}, "agreement": "The slab's 4 methods with dispersion agree on the sign, and span 0.41 eV. RPBE, without dispersion, has the same sign as r²SCAN+rVV10.", "zero_point_term_to_add_eV": {"r²SCAN+rVV10": -0.13}}, {"quantity": "reverse barrier", "definition": "The energy of the saddle less that of the path's end.", "eV": {"r²SCAN+rVV10": 2.46, "HSE06-D3(BJ)": 2.74, "rev-vdW-DF2": 2.42, "RPBE": 2.23, "ωB97M-V": 3.05}, "agreement": "The slab's 4 methods with dispersion span 0.63 eV, or 26% of r²SCAN+rVV10's value.", "zero_point_term_to_add_eV": {"r²SCAN+rVV10": -0.27}}, {"quantity": "largest rise", "definition": "Each method's own largest rise from one state to a later one, between the reactants and the products, among the states that it calculated. In r²SCAN+rVV10 it's from the adsorbed complex to the saddle.", "eV": {"r²SCAN+rVV10": 0.91, "HSE06-D3(BJ)": 0.99, "rev-vdW-DF2": 0.81, "RPBE": 0.82, "ωB97M-V": 1.3}, "agreement": "The slab's 4 methods with dispersion span 0.49 eV, or 54% of r²SCAN+rVV10's value.", "zero_point_term_to_add_eV": {"r²SCAN+rVV10": -0.2}}, {"quantity": "adsorption energy", "definition": "The energy of the adsorbed complex less that of the reactants apart. It's negative where the gas binds. The value includes a change of the surface's own, in which In109–O122 parted. Only places near the reacting sites were searched.", "eV": {"r²SCAN+rVV10": -0.86, "HSE06-D3(BJ)": -0.65, "rev-vdW-DF2": -0.51, "RPBE": 0.31, "ωB97M-V": -0.84}, "agreement": "The slab's 4 methods with dispersion agree on the sign, and span 0.35 eV, or 41% of r²SCAN+rVV10's value. RPBE, without dispersion, has the opposite sign to r²SCAN+rVV10.", "zero_point_term_to_add_eV": {"r²SCAN+rVV10": 0.07}}, {"quantity": "reaction energy", "definition": "The energy of the path's end less that of the reactants apart. It's negative where the step releases energy. The product is the minimum in which this path ends, and may not be the lowest.", "eV": {"r²SCAN+rVV10": -2.41, "HSE06-D3(BJ)": -2.39, "rev-vdW-DF2": -2.12, "RPBE": -1.41, "ωB97M-V": -2.59}, "agreement": "The slab's 4 methods with dispersion agree on the sign, and span 0.47 eV, or 20% of r²SCAN+rVV10's value. RPBE, without dispersion, has the same sign as r²SCAN+rVV10.", "zero_point_term_to_add_eV": {"r²SCAN+rVV10": 0.14}}, {"quantity": "reaction energy to the lowest product found", "definition": "The same equation's energy, to the lowest product of a separate search over sites and conformers, which a learned potential proposed and DFT relaxed. No path to that product was calculated. This case's series take this value. Its route or site, before it relaxed: at a CH₃ bonded to one In. In it C143 is bonded to H145, H144, O147 and In138; H146 is bonded to O149; O147 is bonded to C143 and O148; O149 is bonded to H146, O148 and In109. It's the lower of the two in r²SCAN+rVV10, but in RPBE the product of the plain reaction energy lies lower.", "eV": {"r²SCAN+rVV10": -2.58, "HSE06-D3(BJ)": -2.43, "rev-vdW-DF2": -2.18, "RPBE": -1.14, "ωB97M-V": -2.73}, "agreement": "The slab's 4 methods with dispersion agree on the sign, and span 0.55 eV, or 21% of r²SCAN+rVV10's value. RPBE, without dispersion, has the same sign as r²SCAN+rVV10."}], "rate_constants": {"about": "log₁₀ of rates in s⁻¹ over one saddle at one site, by harmonic transition-state theory. Each takes its method's energies, and r²SCAN+rVV10's quantum vibrations of the atoms that the zero-point terms cover, with those under 50 cm⁻¹ raised to that. The spread is that of the methods with dispersion. It isn't the whole error, since tunnelling, other paths, anharmonic motion and the other atoms' entropy are left out. None is given where a barrier is too low for the theory, or from a molecule that the method binds by under 3kT. They haven't been checked against measurements, and aren't rates of growth or etching.", "tables": [{"of": "From the gas over the saddle. It's for a free site and an ideal gas at 1 Torr, and holds while adsorbed molecules mostly desorb again. None is given where they would mostly fill the site.", "rates": [{"celsius": 100, "log10_per_second": {"r²SCAN+rVV10": 2.1, "HSE06-D3(BJ)": -2.0, "rev-vdW-DF2": -1.4, "RPBE": -8.4, "ωB97M-V": -3.6}, "spread_in_decades": 5.7}, {"celsius": 200, "log10_per_second": {"r²SCAN+rVV10": 1.9, "HSE06-D3(BJ)": -1.3, "rev-vdW-DF2": -0.8, "RPBE": -6.3, "ωB97M-V": -2.5}, "spread_in_decades": 4.4}, {"celsius": 300, "log10_per_second": {"r²SCAN+rVV10": 1.9, "HSE06-D3(BJ)": -0.8, "rev-vdW-DF2": -0.4, "RPBE": -4.9, "ωB97M-V": -1.8}, "spread_in_decades": 3.7}, {"celsius": 400, "log10_per_second": {"r²SCAN+rVV10": 1.9, "HSE06-D3(BJ)": -0.3, "rev-vdW-DF2": 0.0, "RPBE": -3.9, "ωB97M-V": -1.2}, "spread_in_decades": 3.1}]}, {"of": "From the adsorbed complex over the saddle. The molecule can desorb instead, so this doesn't rank gases by how readily they react.", "rates": [{"celsius": 100, "log10_per_second": {"r²SCAN+rVV10": 3.6, "HSE06-D3(BJ)": 2.5, "rev-vdW-DF2": 4.9, "RPBE": null, "ωB97M-V": -1.7}, "spread_in_decades": 6.6}, {"celsius": 200, "log10_per_second": {"r²SCAN+rVV10": 5.7, "HSE06-D3(BJ)": 4.8, "rev-vdW-DF2": 6.8, "RPBE": null, "ωB97M-V": 1.6}, "spread_in_decades": 5.2}, {"celsius": 300, "log10_per_second": {"r²SCAN+rVV10": 7.2, "HSE06-D3(BJ)": 6.4, "rev-vdW-DF2": 8.0, "RPBE": null, "ωB97M-V": 3.7}, "spread_in_decades": 4.3}, {"celsius": 400, "log10_per_second": {"r²SCAN+rVV10": 8.2, "HSE06-D3(BJ)": 7.5, "rev-vdW-DF2": 8.9, "RPBE": null, "ωB97M-V": 5.2}, "spread_in_decades": 3.7}]}, {"of": "Backwards from the path's end over the saddle.", "rates": [{"celsius": 100, "log10_per_second": {"r²SCAN+rVV10": -16.1, "HSE06-D3(BJ)": -19.9, "rev-vdW-DF2": -15.6, "RPBE": -13.1, "ωB97M-V": -24.1}, "spread_in_decades": 8.5}, {"celsius": 200, "log10_per_second": {"r²SCAN+rVV10": -9.7, "HSE06-D3(BJ)": -12.6, "rev-vdW-DF2": -9.3, "RPBE": -7.3, "ωB97M-V": -16.0}, "spread_in_decades": 6.7}, {"celsius": 300, "log10_per_second": {"r²SCAN+rVV10": -5.4, "HSE06-D3(BJ)": -7.9, "rev-vdW-DF2": -5.1, "RPBE": -3.5, "ωB97M-V": -10.7}, "spread_in_decades": 5.6}, {"celsius": 400, "log10_per_second": {"r²SCAN+rVV10": -2.4, "HSE06-D3(BJ)": -4.5, "rev-vdW-DF2": -2.2, "RPBE": -0.8, "ωB97M-V": -6.9}, "spread_in_decades": 4.7}]}]}, "notes": ["Where two minima follow each other on the path, the saddle between them wasn't located. They can differ in conformation or in bonding."], "states": {"about": "All of these are r²SCAN+rVV10's, unless a key names another method. An atom's number is its place in the cell, and a bonded neighbour is any atom within about 1.3 times the sum of the covalent radii, which at a saddle can be a mere contact. Energies count from the surface before the step, with any arriving gas far away. An imaginary wavenumber is from DFT's curvature along a direction that the optimiser's model gave, so its size is a lower limit. Stiff vibrations are the harmonic ones above 1300 cm⁻¹, of the atoms around the reacting bonds alone. Atoms' moments are Hirshfeld's. A slab's gap and edges are those of the whole thin slab at its k-points, surface states and underside included, so they aren't the material's own. Where a molecule has no bound empty level, its LUMO is a state of its box. The dipole is the whole cell's, and is positive where its positive end is on top.", "in_order": [{"state": "the surface before the step", "is": "a minimum", "lengths_Å": {"C143–H146": 1.09}, "stiff_vibrations_per_cm": [1445, 1456, 3025, 3122, 3129], "bonded_neighbours_Å": {"C143": "H145 1.09, H146 1.09, H144 1.09, In138 2.14", "H146": "C143 1.09"}, "bader_charges_e": {"C143": -0.39, "H146": -0.01}, "gap_eV": {"r²SCAN+rVV10": 1.73, "HSE06-D3(BJ)": 2.67}, "band_edges_from_the_vacuum_eV": {"r²SCAN+rVV10": {"highest_filled": -5.96, "lowest_empty": -4.22}, "HSE06-D3(BJ)": {"highest_filled": -6.6, "lowest_empty": -3.93}}, "dipole_e_Å": -0.22}, {"state": "the arriving gas", "is": "a molecule of O₃", "bonded_neighbours_Å": {"O147": "O148 1.27", "O149": "O148 1.27"}, "bader_charges_e": {"O147": -0.1, "O149": -0.1}, "moments_muB": {"molecule": 0.0, "O147": 0.34, "O149": -0.34}, "homo_lumo_gap_eV": {"r²SCAN+rVV10": 2.37, "HSE06-D3(BJ)": 4.42}}, {"state": "the adsorbed complex", "is": "a minimum off the path, the lowest that was found with the gas whole, which may lie at another site", "energy_eV": -0.86, "lengths_Å": {"O147–In109": 2.14, "O149–O122": 1.56}, "stiff_vibrations_per_cm": [1442, 1455, 3032, 3120, 3135], "bonded_neighbours_Å": {"In109": "O118 2.11, O147 2.14, O95 2.15, O99 2.17, O84 2.19", "O122": "O149 1.56, In113 2.20, In114 2.24", "O147": "O148 1.43, In109 2.14", "O149": "O148 1.35, O122 1.56"}, "bader_charges_e": {"In109": 1.95, "O122": -0.75, "O147": -0.59, "O149": -0.08, "sum over the atoms from the gas": -0.68}, "gap_eV": {"r²SCAN+rVV10": 1.56, "HSE06-D3(BJ)": 2.44}, "dipole_e_Å": -0.54, "other_bonds_since_the_reactants": "In109–O147 and O122–O149 formed, and In109–O122 parted"}, {"state": "the path's start", "is": "a minimum", "energy_eV": -0.45, "lengths_Å": {"C143–O147": 2.96, "H146–O149": 3.19, "C143–H146": 1.08}, "other_bonds_since_the_reactants": "In138–O147 formed"}, {"state": "the saddle", "is": "a saddle", "energy_eV": 0.05, "lengths_Å": {"C143–O147": 3.38, "H146–O149": 1.18, "C143–H146": 1.36}, "angles_deg": {"H146–C143–O147": 37, "C143–H146–O149": 171}, "imaginary_wavenumber_per_cm": 921, "stiff_vibrations_per_cm": [1345, 1402, 3042, 3141], "bonded_neighbours_Å": {"C143": "H144 1.09, H145 1.09, H146 1.36, In138 2.18", "H146": "O149 1.18, C143 1.36", "O147": "O148 1.30", "O149": "H146 1.18, O148 1.38"}, "bader_charges_e": {"C143": -0.49, "H146": 0.4, "O147": -0.29, "O149": -0.36, "sum over the atoms from the gas": -0.57}, "moments_muB": {"cell": 0.0, "C143": -0.46, "O147": 0.43, "O148": 0.31, "O149": -0.12}, "gap_eV": {"r²SCAN+rVV10": 1.37, "HSE06-D3(BJ)": 2.65}, "dipole_e_Å": -0.35}, {"state": "intermediate 1", "is": "a minimum", "energy_eV": -0.03, "lengths_Å": {"C143–O147": 3.38, "H146–O149": 1.01, "C143–H146": 1.86}}, {"state": "the path's end", "is": "a minimum", "energy_eV": -2.41, "lengths_Å": {"C143–O147": 1.43, "H146–O149": 1.02, "C143–H146": 2.92}, "stiff_vibrations_per_cm": [1455, 1512, 2820, 2998, 3081], "bonded_neighbours_Å": {"C143": "H144 1.09, H145 1.10, O147 1.43, In138 2.18", "H146": "O149 1.02", "O147": "C143 1.43, O148 1.46", "O149": "H146 1.02, O148 1.42"}, "bader_charges_e": {"C143": 0.16, "H146": 0.62, "O147": -0.56, "O149": -0.62, "sum over the atoms from the gas": -1.3}, "gap_eV": {"r²SCAN+rVV10": 1.24, "HSE06-D3(BJ)": 2.18}, "dipole_e_Å": -0.69}]}, "structures": {"about": "Positions in Å of the reacting groups and the atoms that hold them, with the vacuum along +z. The slab is periodic in its plane, so two bonded atoms may be printed a cell apart. The minima and saddles are r²SCAN+rVV10's.", "the path's start": "In138 -9.31 11.40 17.33; C143 -9.83 9.34 17.93; H144 -10.90 9.43 18.12; H145 -9.63 8.71 17.07; H146 -9.29 9.03 18.81; O147 -7.09 10.45 18.01; O148 -6.43 9.44 17.48; O149 -6.20 8.46 18.25", "the saddle": "In138 -9.36 11.43 17.32; C143 -9.63 9.32 17.80; H144 -10.14 9.02 18.72; H145 -9.83 8.63 16.98; H146 -8.33 9.12 18.15; O147 -6.61 10.83 17.91; O148 -6.43 9.56 17.70; O149 -7.25 8.77 18.48", "the path's end": "In138 -9.41 11.38 17.33; C143 -9.48 9.32 18.06; H144 -10.29 9.18 18.77; H145 -9.57 8.57 17.26; H146 -7.04 8.65 16.58; O147 -8.29 9.12 18.82; O148 -7.21 9.81 18.14; O149 -6.47 8.86 17.39"}, "notes_on_the_results": {"doubts": ["The path's start lies 0.41 eV above the adsorbed complex. No path up to it was converged, so a higher saddle may lie there. Or a much easier way may start from that complex.", "Another proposed path, which might be lower, came to nothing in DFT. It reacted in another way first."]}, "run_times": ["search for the lowest product with the learned potential PET-MAD and D3(BJ), 2 runs (149 to 151 atoms): 669 to 734 s each on 16 vCPUs (AMD EPYC, Intel Xeon).", "first guesses at the step's saddles with the learned potential PET-MAD and D3(BJ), 2 runs (149 to 151 atoms): 492 to 500 s each on 16 vCPUs (AMD EPYC, Intel Xeon).", "relaxations with a learned potential, and not DFT, 3 runs (146 to 149 atoms): 35 to 78 s each on one shared H100.", "checks of the proposed structures with the learned potential PET-MAD and D3(BJ), 3 runs (149 to 151 atoms): 26 to 393 s each on 8 vCPUs (AMD EPYC).", "r²SCAN+rVV10 relaxation in our DFT code, with the learned potential PET-MAD choosing the steps, 15 runs (138 to 149 atoms): 46 to 5,249 s each on 16 vCPUs (AMD EPYC, Intel Xeon).", "r²SCAN+rVV10 single point in our DFT code, with a search for lower electronic states, 19 runs (138 to 149 atoms): 71 to 1,065 s each on 16 vCPUs (AMD EPYC, Intel Xeon).", "r²SCAN+rVV10 relaxation of a molecule in our DFT code, with the learned potential PET-MAD choosing the steps, 3 runs (3 to 13 atoms): 18 to 55 s each on 8 vCPUs (AMD EPYC).", "r²SCAN+rVV10 single point of a molecule in our DFT code, with a search for lower electronic states, 3 runs (3 to 13 atoms): 23 to 55 s each on 8 vCPUs (AMD EPYC).", "search for the step's paths with the learned potential PET-MAD and D3(BJ) (149 atoms): 4,862 s on 16 vCPUs (Intel Xeon).", "searches for saddles and their ends with a learned potential, and not DFT, 3 runs (149 atoms): 51 to 726 s each on one shared H100.", "turning groups about their bonds, with no energies: 3 s on 4 vCPUs (AMD EPYC).", "r²SCAN+rVV10 search for saddles and their ends in our DFT code, with the learned potential PET-MAD choosing the steps (149 atoms): 19,289 s on 16 vCPUs (Intel Xeon).", "rev-vdW-DF2 single point in our DFT code, with a search for lower electronic states, 2 runs (146 to 149 atoms): 97 to 112 s each on 16 vCPUs (AMD EPYC).", "RPBE single point in our DFT code, with a search for lower electronic states, 2 runs (146 to 149 atoms): 64 to 106 s each on 16 vCPUs (AMD EPYC, AMD EPYC 9755).", "HSE06-D3(BJ) single point in our DFT code, with a search for lower electronic states (149 atoms): 23 s on one H100.", "ωB97M-V single point in our DFT code, with a search for lower electronic states (149 atoms): 43 s on one H100.", "rev-vdW-DF2 single point of a molecule in our DFT code, with a search for lower electronic states (3 atoms): 19 s on 8 vCPUs (AMD EPYC).", "RPBE single point of a molecule in our DFT code, with a search for lower electronic states (3 atoms): 10 s on 8 vCPUs (AMD EPYC).", "HSE06-D3(BJ) single point of a molecule in our DFT code, with a search for lower electronic states (3 atoms): 12 s on 8 vCPUs (AMD EPYC).", "ωB97M-V single point of a molecule in our DFT code, with a search for lower electronic states (3 atoms): 31 s on 8 vCPUs (AMD EPYC).", "HSE06-D3(BJ) single point in our DFT code, with a search for lower electronic states (146 atoms): 19 s on one H200.", "ωB97M-V single point in our DFT code, with a search for lower electronic states (146 atoms): 35 s on one H200.", "rev-vdW-DF2 single points on 3 structures in our DFT code, with a search for lower electronic states (149 atoms): 434 s on 16 vCPUs (Intel Xeon).", "RPBE single points on 3 structures in our DFT code, with a search for lower electronic states (149 atoms): 541 s on 16 vCPUs (AMD EPYC 9755).", "HSE06-D3(BJ) single points on 3 structures in our DFT code, with a search for lower electronic states (149 atoms): 56 s on one H100.", "ωB97M-V single points on 3 structures in our DFT code, with a search for lower electronic states (149 atoms): 141 s on one H100.", "r²SCAN+rVV10 force constants by finite differences in our DFT code, 4 runs (146 to 149 atoms): 607 to 7,892 s each on 16 vCPUs (AMD EPYC, Intel Xeon).", "r²SCAN+rVV10 force constants by finite differences in our DFT code (3 atoms): 103 s on 8 vCPUs (AMD EPYC)."]}